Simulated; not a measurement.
{"formula": "MgMnO4", "space_group": "C222_1", "property": "electric field gradients and quadrupole couplings", "method": {"name": "r²SCAN+U (U = 1.7 eV on Mn)", "program": "dft", "known_error": "In our tests on 74 crystals, none a known magnet or with a U, 83 quadrupole couplings lay typically 10% from the measured ones, but small ones can be far off, and in four salts with nearly degenerate d orbitals Fe's Mössbauer splittings were mostly 1.6 to 3 times too large."}, "notes": ["The gradients are for atoms at rest. Vzz is the tensor's principal value of largest size. A coupling is the size of eQVzz/h, for the isotope's tabulated quadrupole moment Q (Stone, IAEA, INDC(NDS)-0833, 2021). A site's number counts its element's sites in the structure's order.", "The gradients are those of the magnetic state, whose order, uneven filling of the orbitals or slight distortion can give a site a gradient or an asymmetry that the structure's symmetry forbids. Where it makes a site's atoms differ, the largest is given. An NQR line leaves out the hyperfine field of that order, which would split it.", "The remaining notes are on the crystal's structure and ground state.", "r²SCAN+U can choose the wrong magnetic order, or give one to a crystal that really has none.", "With a U, an order of the d orbitals can distort a crystal far more than it really does."], "caution": "Some of these results are doubtful; see the notes after them.", "values": {"sites": {"Mg": {"Vzz_1e21_V_per_m2": -0.43, "asymmetry": 0.94, "isotope": "25Mg", "quadrupole_coupling_size_MHz": 2.09, "highest_NQR_line_MHz": 0.558}, "Mn": {"Vzz_1e21_V_per_m2": 5.68, "asymmetry": 0.84, "Vzz_axis": "at 50° to its shortest bond (to O)", "isotope": "55Mn", "quadrupole_coupling_size_MHz": 45.4, "highest_NQR_line_MHz": 12.3}, "O1": {"Vzz_1e21_V_per_m2": -6.22, "asymmetry": 0.69, "isotope": "17O", "quadrupole_coupling_size_MHz": 3.85, "highest_NQR_line_MHz": 1.07}, "O2": {"Vzz_1e21_V_per_m2": 7.4, "asymmetry": 0.45, "isotope": "17O", "quadrupole_coupling_size_MHz": 4.58, "highest_NQR_line_MHz": 1.33}}}, "structure": {"cell": {"a": 5.45, "b": 8.261, "c": 6.351}, "sites": [["Mg", "4a", 0.0038, 0, 0], ["Mn", "4b", 0, 0.36, 0.25], ["O", "8c", 0.0004, 0.2482, 0.4577], ["O", "8c", 0.2466, 0.0255, 0.7481]], "relaxed_in": "r²SCAN+U (U = 1.7 eV on Mn)", "starting_structure": "a calculated one, made by putting other elements into a structure from the Materials Project or the Crystallography Open Database and relaxing it with the learned potential PET-OMat"}, "ground_state": {"method": "r²SCAN+U", "program": "dft", "energy_above_hull_meV_per_atom": 256, "magnetic_order": "ferromagnetic"}, "notes_on_the_results": {"notes": ["By Löwdin's projections, Mn's d orbitals hold 5.09 electrons, and dxy + dx²−y² − (dxz + dyz)/2 − dz² is +0.18, with z along the axis of Vzz. These counts move charge from anions to cations, so they compare only between sites with like neighbours, and to about 0.03 electron. A positive imbalance makes Vzz more positive, but uneven p orbitals, which aren't counted, often outweigh it.", "At Mg, O1 and O2, a coarser mesh of k-points may change the gradient by up to a quarter, or by 0.04 × 10²¹ V/m² where it is small.", "Where the asymmetry is near 1, Vzz's sign and axis say little.", "The remaining notes are on the crystal's structure and ground state.", "The crystal's structure is within 0.1 Å of space group Cmcm.", "The crystal's relaxation began in space group Cmcm with 12 atoms in the primitive cell, and didn't keep that symmetry.", "The gap depends on the magnetic order: on the k-points of the final runs in r²SCAN+U, an order with opposed spins at +14.9 meV per Mn has a gap of about 0.4 eV, where the given order has none.", "The electrons with a U may settle in several states, and this is the lowest that a search found in this cell.", "The crystal comes out as a metal with its U, which suits insulators: a U favours moments, and an order of charges or orbitals that would open a gap can be missed."]}, "run_times": {"this_property": ["r²SCAN+U single point with electric field gradients, 2 runs (12 atoms, spin-polarised): 37 s (576 k-points) and 75 s (1,296 k-points) on 16 vCPUs (AMD EPYC).", "r²SCAN+U single point (12 atoms, 720 k-points, spin-polarised): 94 s on 16 vCPUs (Intel Xeon).", "Together these used 55 vCPU-minutes."]}}